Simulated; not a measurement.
{"material": "amorphous Zn₅₂Sn₄₈ oxide", "family": "amorphous oxide semiconductors", "design": {"base": "Zn", "second": "Sn", "second_percent": 48, "third": null, "third_percent": 0, "fourth": null, "fourth_percent": 0}, "nominal_atomic_percent": {"O": 59.68, "Sn": 19.35, "Zn": 20.97}, "method": "One cell of this glass, which learned potentials quenched from the melt and DFT then relaxed. One cell's values scatter about the glass's. Springs kept the hot anions from pairing. So fast a quench leaves more disorder than a real glass has, and the composition may really crystallise or unmix. VASP then calculated the cells in r²SCAN+rVV10 at one k-point, without spin. A cell counts as relaxed if no force is over 0.15 eV/Å. A learned potential proposes how the ions follow a strain or a field, and directions in which it slides are pinned. That can leave one cell's modulus a fifth too high. The moduli are Voigt's averages, an upper bound. Neighbours are counted within 1.32 times the cation's usual distance to its three nearest anions, and their means are over the cations. The mean bond length averages each kind of bond's median. The formation energy is from the elements' crystals and molecules, whose runs had their own cutoff and k-meshes, with no correction. The electrons' responses are plain r²SCAN's. The spectrum is of independent electrons on a finer mesh, with the empty bands raised by HSE06's shift. Tauc's line is fitted where α is 30,000 to 200,000 per cm, and no gap is given where it ends well below the cells' lowest transitions. The index is at 633 nm, from ε∞ in a finite field, with that spectrum's dispersion.", "check_against_measurements": {"summary": "Against measurements on dense films and bulk glasses of oxides and oxynitrides, this method's mean error, and its root-mean-square error in a change, were: density 1% low and 5% (45 cases); Young's modulus 18% low and 21% (29 cases); index 1% high and 3% (34 cases); dielectric constant κ 3% low and 37% (76 cases); Tauc gap 13% low and 23% (31 cases, and 1 with no value). Over amorphous materials of all sorts, they were 1% high and 2% for 50 bond lengths, and 1% high and 13% for 53 coordination numbers. No formation energy or thermal conductivity was compared.", "properties": {"density": {"bar": "met", "least_change_taken_as_resolved": "12%"}, "Young's modulus": {"bar": "missed, with an error in a change of 21% (23% among films), against a bar of 11% and 64% for predicting no change", "least_change_taken_as_resolved": "26%"}, "refractive index": {"bar": "missed, with an error in a change of 4.1% among films, against a bar of 3.5% and 19% for predicting no change", "least_change_taken_as_resolved": "7%"}, "dielectric constant κ": {"bar": "missed, with an error in a change of 37% (45% among films), against a bar of 15% and 90% for predicting no change", "least_change_taken_as_resolved": "57%"}, "mean bond length": {"bar": "missed, with an error in a change of 2.7% among films, against a bar of 2% and 22% for predicting no change", "least_change_taken_as_resolved": "4%"}, "mean coordination number": {"bar": "missed, with an error in a change of 13% (15% among films), against a bar of 10% and 69% for predicting no change", "least_change_taken_as_resolved": "17%"}}}, "atoms_in_the_cell": {"O": 61, "Sn": 20, "Zn": 21}, "density_g_per_cm3": 6.142, "youngs_modulus_gpa": 118.148, "mean_coordination": 5.024, "mean_bond_length_angstrom": 2.037, "formation_energy_ev_per_atom": -1.68, "bulk_modulus_gpa": 126.103, "shear_modulus_gpa": 43.959, "failures": [], "structure_from_the_learned_potential": {"cubic_cell_side_angstrom": 10.858, "positions_angstrom": {"O": [[2.664, 4.062, 6.192], [4.505, 6.746, 3.589], [5.225, 4.498, 4.387], [10.729, 5.493, 1.906], [8.296, 0.298, 10.821], [3.844, 1.284, 8.407], [3.594, 6.989, 9.593], [7.249, 2.301, 4.598], [3.333, 10.569, 3.02], [0.51, 10.407, 1.76], [4.361, 1.171, 5.648], [8.047, 4.698, 6.045], [1.508, 1.605, 4.566], [6.449, 5.583, 9.171], [4.093, 9.264, 5.149], [6.896, 2.748, 9.97], [10.018, 3.718, 4.036], [5.838, 5.021, 0.894], [10.029, 1.561, 9.241], [9.976, 1.596, 1.913], [2.258, 7.304, 5.74], [0.396, 7.59, 0.203], [8.562, 9.41, 4.328], [6.284, 8.546, 10.521], [5.654, 0.525, 0.613], [8.423, 6.442, 10.845], [7.955, 2.174, 7.315], [1.805, 10.671, 6.887], [9.029, 7.438, 8.155], [2.493, 7.931, 2.053], [7.379, 0.393, 2.526], [8.822, 4.397, 8.942], [1.747, 2.662, 8.878], [8.389, 3.672, 1.371], [1.972, 5.139, 3.895], [5.386, 3.307, 7.157], [6.594, 8.412, 7.822], [10.274, 8.924, 6.352], [9.504, 0.973, 5.182], [4.72, 6.203, 6.531], [0.155, 3.548, 10.776], [10.621, 7.792, 3.132], [5.905, 8.922, 2.511], [10.632, 3.363, 6.72], [8.695, 8.863, 1.537], [4.049, 3.764, 9.647], [4.179, 9.359, 7.831], [1.093, 9.728, 4.478], [6.208, 0.468, 8.812], [3.457, 1.855, 0.37], [6.78, 10.398, 6.058], [1.257, 8.063, 8.485], [2.386, 5.317, 0.395], [3.365, 9.777, 0.073], [1.507, 2.944, 2.033], [0.759, 10.349, 9.932], [8.88, 10.084, 8.104], [10.305, 6.244, 5.594], [7.052, 7.494, 5.448], [0.623, 5.293, 8.569], [8.027, 6.306, 2.923]], "Sn": [[5.112, 1.835, 10.022], [8.178, 0.935, 8.854], [6.992, 9.884, 1.024], [1.581, 9.175, 0.65], [4.029, 8.626, 3.195], [0.491, 7.808, 4.992], [8.968, 2.877, 5.684], [9.506, 7.015, 1.586], [3.466, 5.664, 5.08], [7.387, 7.37, 9.31], [3.478, 3.264, 7.765], [7.703, 0.365, 4.46], [5.153, 0.119, 7.169], [10.623, 3.414, 8.771], [7.543, 4.584, 10.676], [10.375, 3.56, 1.944], [1.626, 6.546, 9.722], [8.211, 8.78, 6.594], [2.748, 0.068, 4.971], [2.165, 3.332, 0.13]], "Zn": [[7.289, 8.012, 3.587], [1.783, 6.047, 2.211], [6.38, 5.598, 5.729], [2.477, 8.676, 7.157], [5.749, 5.396, 2.727], [10.519, 9.104, 8.549], [10.33, 0.593, 0.175], [4.462, 8.747, 9.707], [1.879, 0.577, 8.729], [8.013, 1.792, 1.412], [9.932, 5.87, 7.434], [5.489, 2.804, 5.251], [7.117, 3.917, 7.876], [10.009, 9.657, 2.951], [4.644, 5.569, 10.312], [3.924, 0.308, 1.381], [0.051, 10.786, 5.903], [1.112, 3.582, 4.969], [5.183, 8.056, 6.451], [0.959, 1.173, 2.779], [9.074, 5.517, 4.346]]}}, "structure_relaxed_by_dft": {"cubic_cell_side_angstrom": 10.849, "positions_angstrom": {"O": [[2.675, 4.059, 6.185], [4.52, 6.74, 3.586], [5.234, 4.494, 4.38], [10.708, 5.487, 1.91], [8.286, 0.293, 10.814], [3.835, 1.274, 8.402], [3.584, 7.002, 9.601], [7.25, 2.311, 4.591], [3.345, 10.563, 3.032], [0.522, 10.402, 1.767], [4.347, 1.174, 5.645], [8.06, 4.697, 6.06], [1.511, 1.613, 4.573], [6.44, 5.585, 9.151], [4.111, 9.263, 5.15], [6.896, 2.746, 9.957], [10.001, 3.718, 4.032], [5.837, 5.007, 0.895], [10.02, 1.563, 9.247], [9.947, 1.587, 1.927], [2.286, 7.304, 5.708], [0.396, 7.574, 0.207], [8.547, 9.406, 4.32], [6.281, 8.543, 10.509], [5.637, 0.511, 0.595], [8.408, 6.443, 10.835], [7.964, 2.166, 7.301], [1.801, 10.667, 6.88], [9.018, 7.434, 8.147], [2.491, 7.931, 2.057], [7.326, 0.406, 2.529], [8.824, 4.4, 8.93], [1.746, 2.65, 8.879], [8.379, 3.675, 1.363], [1.968, 5.137, 3.891], [5.386, 3.264, 7.162], [6.586, 8.419, 7.805], [10.266, 8.905, 6.331], [9.504, 0.973, 5.155], [4.721, 6.18, 6.535], [0.148, 3.549, 10.77], [10.591, 7.774, 3.141], [5.895, 8.903, 2.492], [10.633, 3.34, 6.714], [8.696, 8.865, 1.535], [4.057, 3.774, 9.628], [4.169, 9.354, 7.831], [1.103, 9.71, 4.468], [6.205, 0.475, 8.795], [3.475, 1.884, 0.389], [6.775, 10.402, 6.048], [1.244, 8.045, 8.462], [2.383, 5.311, 0.389], [3.352, 9.798, 0.072], [1.501, 2.937, 2.029], [0.745, 10.33, 9.924], [8.879, 10.089, 8.074], [10.31, 6.216, 5.59], [7.063, 7.474, 5.441], [0.635, 5.276, 8.542], [7.985, 6.285, 2.916]], "Sn": [[5.11, 1.83, 10.004], [8.172, 0.936, 8.847], [6.986, 9.878, 1.024], [1.578, 9.168, 0.644], [4.029, 8.618, 3.198], [0.499, 7.785, 4.991], [8.967, 2.873, 5.672], [9.488, 7.009, 1.585], [3.481, 5.649, 5.061], [7.373, 7.369, 9.294], [3.475, 3.255, 7.761], [7.694, 0.374, 4.452], [5.149, 0.111, 7.158], [10.62, 3.407, 8.764], [7.535, 4.584, 10.658], [10.36, 3.551, 1.944], [1.617, 6.537, 9.703], [8.209, 8.775, 6.578], [2.742, 0.07, 4.97], [2.159, 3.33, 0.129]], "Zn": [[7.27, 8.012, 3.585], [1.773, 6.053, 2.212], [6.391, 5.587, 5.729], [2.476, 8.665, 7.15], [5.824, 5.41, 2.736], [10.505, 9.099, 8.541], [10.317, 0.591, 0.187], [4.459, 8.763, 9.708], [1.881, 0.56, 8.732], [7.98, 1.798, 1.41], [9.876, 5.834, 7.423], [5.485, 2.797, 5.24], [7.101, 3.899, 7.875], [10.016, 9.654, 2.967], [4.631, 5.579, 10.326], [3.913, 0.337, 1.4], [0.046, 10.774, 5.896], [1.098, 3.596, 4.982], [5.175, 8.035, 6.449], [0.948, 1.175, 2.795], [9.062, 5.52, 4.338]]}}, "run_times": ["melt and quench on the learned potential PET-MAD-S 1.6 (with VASP's single points, to correct its pressure), 6 runs (99 to 102 atoms): 2,139 to 4,977 s each on 16 vCPUs (AMD EPYC, Intel Xeon).", "r²SCAN+rVV10 relaxation in VASP, 6 runs (99 to 102 atoms): 563 to 3,742 s each on 16 vCPUs (AMD EPYC).", "r²SCAN response to a field in VASP, 4 runs (99 to 102 atoms): 2,096 to 3,259 s each on 16 vCPUs (AMD EPYC).", "r²SCAN+rVV10 force constants in VASP, 4 runs (99 to 102 atoms): 1,756 to 2,452 s each on 16 vCPUs (AMD EPYC, Intel Xeon).", "r²SCAN+rVV10 elastic constants in VASP, 6 runs (99 to 102 atoms): 2,298 to 4,391 s each on 16 vCPUs (AMD EPYC, Intel Xeon).", "HSE06 levels in VASP, 4 runs (99 to 102 atoms): 300 to 455 s each on 16 vCPUs (AMD EPYC).", "r²SCAN optical spectrum in VASP, 4 runs (99 to 102 atoms): 2,202 to 2,781 s each on 16 vCPUs (AMD EPYC, Intel Xeon)."]}